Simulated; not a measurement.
{"material": "amorphous Ta₀.₈Tb₀.₂O₂.₃ on 4H-SiC", "family": "amorphous insulators on GaN and silicon carbide", "design": {"channel": "4H-SiC", "host": "Ta", "guest": "Tb", "share": 0.2, "nitrogen": 0}, "what": "one periodic stack of amorphous Ta₀.₈Tb₀.₂O₂.₃ and 4H-SiC(0001), with two interfaces", "formula": "Ta24Tb6C120H24O81Si120", "method": "Quenched from the melt with the learned potential PET-MAD, and partly relaxed in r²SCAN (our DFT code) with the channel's inner planes held. The barriers use this stack's line-up, HSE06 edges for the channel, and dielectric-dependent PBE0 edges for the vibrating glass. The channel is two mirrored halves, whose backs are capped with hydrogen and face each other across a gap.", "check_against_measurements": {"summary": "Barriers for holes were compared with 18 photoemission values from three groups, mostly of simple oxides on GaN. A change of insulator within one group's values was 0.63 eV off, against 1.03 eV for predicting no change, but among the metal oxides alone it was hardly better than predicting no change. Barriers for electrons failed the same check (1.6 eV off, no better than no change), and oxynitrides, the interface's own dipole and the other properties are unchecked.", "properties": {"barrier for holes": {"bar": "missed, with an error in a change of 0.63 eV, where 0.5 was allowed and predicting no change gives 1.03", "least_change_taken_as_resolved": "0.65 eV"}}, "failed": {"barrier for electrons": "an error in a change of 1.63 eV, against a bar of 0.50 and 1.60 for predicting no change"}}, "known_limit": "Against 12 measured cases on GaN and SiC, ten of this method's conduction edges were within about 0.8 eV, as often high as low. MgO's was about 3 eV too low, and that of an oxide of Al and Ti 1.5 eV too high. So a change in the barrier for electrons between insulators was no better than predicting none. Where our DFT code holds a lanthanide's 4f shell in the core, it uses pslibrary's PAW files with an added f projector. That projector was set by agreement with VASP, so a repeat in VASP isn't wholly independent.", "caveats": ["The learned potential treated Tb as Y. DFT has Tb with its 4f shell in the core, so the edges leave out any 4f levels.", "By our own rule, a cell is partly crystallised if its cations' strongest Bragg peak is over half a perfect crystal's. Glassy ones have 0.15 to 0.4 of it, and some lie between.", "The hybrid's gaps of these glasses can miss those of real films by about 2 eV either way. Silica's is 9.9 eV against a measured 8.9 (Afanas'ev and Stesmans, 2000), and MgO's barriers on GaN are 2.3 eV for holes and 0.1 for electrons, against a measured 1.2 and 2.8 (Supardan and colleagues, 2019)."], "quench_ps": 13.8, "partly_crystallised": false, "strongest_bragg_peak_of_the_cations": 0.306, "barriers_ev": {"electrons": 0.037, "holes": 2.638}, "r2scan_gap_at_one_k_point_ev": 2.05, "largest_force_left_ev_angstrom": 0.08, "structure_from_learned_potential": {"lattice_angstrom": [[9.228, 5.328, 0.0], [-9.228, 5.328, 0.0], [0.0, 0.0, 45.818]], "sites_fractional": [["Si", 0.997, 0.4973, 0.598], ["Si", 0.1645, 0.833, 0.5979], ["Si", 0.0003, 0.0005, 0.5966], ["Si", 0.1658, 0.334, 0.5985], ["Si", 0.336, 0.6682, 0.5974], ["Si", 0.3362, 0.1716, 0.5998], ["Si", 0.4994, 0.5079, 0.5986], ["Si", 0.6676, 0.8372, 0.5961], ["Si", 0.4991, 0.0069, 0.6013], ["Si", 0.6622, 0.3336, 0.6004], ["Si", 0.8312, 0.6651, 0.595], ["Si", 0.8344, 0.1673, 0.5983], ["C", 0.1672, 0.6674, 0.5848], ["C", 0.3326, 0.0021, 0.5857], ["C", 0.1677, 0.1669, 0.5849], ["C", 0.3319, 0.5015, 0.5838], ["C", 0.5002, 0.839, 0.585], ["C", 0.4998, 0.3386, 0.5852], ["C", 0.6656, 0.6698, 0.5834], ["C", 0.8347, 0.002, 0.5836], ["C", 0.6667, 0.1683, 0.5859], ["C", 0.8298, 0.4967, 0.5843], ["C", 0.0004, 0.8344, 0.5833], ["C", 0.9988, 0.3319, 0.5842], ["Si", 0.1669, 0.6667, 0.5434], ["Si", 0.3336, 0.0006, 0.544], ["Si", 0.1674, 0.1668, 0.5435], ["Si", 0.3328, 0.4999, 0.5431], ["Si", 0.4997, 0.835, 0.5435], ["Si", 0.5, 0.3344, 0.5439], ["Si", 0.6659, 0.6667, 0.5426], ["Si", 0.8337, 0.0006, 0.5427], ["Si", 0.6665, 0.167, 0.5441], ["Si", 0.832, 0.4982, 0.5433], ["Si", 0.0007, 0.8339, 0.5426], ["Si", 0.9996, 0.3329, 0.5433], ["C", 0.1667, 0.5, 0.5295], ["C", 0.3333, 0.8333, 0.5295], ["C", 0.1667, 1.0, 0.5295], ["C", 0.3333, 0.3333, 0.5295], ["C", 0.5, 0.6667, 0.5295], ["C", 0.5, 0.1667, 0.5295], ["C", 0.6667, 0.5, 0.5295], ["C", 0.8333, 0.8333, 0.5295], ["C", 0.6667, 1.0, 0.5295], ["C", 0.8333, 0.3333, 0.5295], ["C", 0.0, 0.6667, 0.5295], ["C", 0.0, 0.1667, 0.5295], ["Si", 0.1667, 0.5, 0.4882], ["Si", 0.3333, 0.8333, 0.4882], ["Si", 0.1667, 1.0, 0.4882], ["Si", 0.3333, 0.3333, 0.4882], ["Si", 0.5, 0.6667, 0.4882], ["Si", 0.5, 0.1667, 0.4882], ["Si", 0.6667, 0.5, 0.4882], ["Si", 0.8333, 0.8333, 0.4882], ["Si", 0.6667, 1.0, 0.4882], ["Si", 0.8333, 0.3333, 0.4882], ["Si", 0.0, 0.6667, 0.4882], ["Si", 0.0, 0.1667, 0.4882], ["C", 0.1667, 0.6667, 0.4744], ["C", 0.3333, 0.0, 0.4744], ["C", 0.1667, 0.1667, 0.4744], ["C", 0.3333, 0.5, 0.4744], ["C", 0.5, 0.8333, 0.4744], ["C", 0.5, 0.3333, 0.4744], ["C", 0.6667, 0.6667, 0.4744], ["C", 0.8333, 0.0, 0.4744], ["C", 0.6667, 0.1667, 0.4744], ["C", 0.8333, 0.5, 0.4744], ["C", 0.0, 0.8333, 0.4744], ["C", 0.0, 0.3333, 0.4744], ["Si", 0.1667, 0.6667, 0.4332], ["Si", 0.3333, 0.0, 0.4332], ["Si", 0.1667, 0.1667, 0.4332], ["Si", 0.3333, 0.5, 0.4332], ["Si", 0.5, 0.8333, 0.4332], ["Si", 0.5, 0.3333, 0.4332], ["Si", 0.6667, 0.6667, 0.4332], ["Si", 0.8333, 0.0, 0.4332], ["Si", 0.6667, 0.1667, 0.4332], ["Si", 0.8333, 0.5, 0.4332], ["Si", 0.0, 0.8333, 0.4332], ["Si", 0.0, 0.3333, 0.4332], ["C", 1.0, 0.5, 0.4196], ["C", 0.1667, 0.8333, 0.4196], ["C", 0.0, 0.0, 0.4196], ["C", 0.1667, 0.3333, 0.4196], ["C", 0.3333, 0.6667, 0.4196], ["C", 0.3333, 0.1667, 0.4196], ["C", 0.5, 0.5, 0.4196], ["C", 0.6667, 0.8333, 0.4196], ["C", 0.5, 1.0, 0.4196], ["C", 0.6667, 0.3333, 0.4196], ["C", 0.8333, 0.6667, 0.4196], ["C", 0.8333, 0.1667, 0.4196], ["Si", 1.0, 0.5, 0.3783], ["Si", 0.1667, 0.8333, 0.3783], ["Si", 0.0, 0.0, 0.3783], ["Si", 0.1667, 0.3333, 0.3783], ["Si", 0.3333, 0.6667, 0.3783], ["Si", 0.3333, 0.1667, 0.3783], ["Si", 0.5, 0.5, 0.3783], ["Si", 0.6667, 0.8333, 0.3783], ["Si", 0.5, 1.0, 0.3783], ["Si", 0.6667, 0.3333, 0.3783], ["Si", 0.8333, 0.6667, 0.3783], ["Si", 0.8333, 0.1667, 0.3783], ["C", 0.1667, 0.6667, 0.3645], ["C", 0.3333, 0.0, 0.3645], ["C", 0.1667, 0.1667, 0.3645], ["C", 0.3333, 0.5, 0.3645], ["C", 0.5, 0.8333, 0.3645], ["C", 0.5, 0.3333, 0.3645], ["C", 0.6667, 0.6667, 0.3645], ["C", 0.8333, 0.0, 0.3645], ["C", 0.6667, 0.1667, 0.3645], ["C", 0.8333, 0.5, 0.3645], ["C", 0.0, 0.8333, 0.3645], ["C", 0.0, 0.3333, 0.3645], ["H", 0.1667, 0.6667, 0.3412], ["H", 0.3333, 0.0, 0.3412], ["H", 0.1667, 0.1667, 0.3412], ["H", 0.3333, 0.5, 0.3412], ["H", 0.5, 0.8333, 0.3412], ["H", 0.5, 0.3333, 0.3412], ["H", 0.6667, 0.6667, 0.3412], ["H", 0.8333, 0.0, 0.3412], ["H", 0.6667, 0.1667, 0.3412], ["H", 0.8333, 0.5, 0.3412], ["H", 0.0, 0.8333, 0.3412], ["H", 0.0, 0.3333, 0.3412], ["Si", 0.9923, 0.4966, 0.9997], ["Si", 0.167, 0.8344, 0.9993], ["Si", 0.9986, 0.9999, 0.9987], ["Si", 0.1646, 0.3357, 0.9984], ["Si", 0.3334, 0.6685, 0.9987], ["Si", 0.3317, 0.1645, 0.9997], ["Si", 0.5026, 0.5018, 0.9982], ["Si", 0.6622, 0.8373, 0.9997], ["Si", 0.4973, 0.0007, 0.0016], ["Si", 0.6643, 0.3338, 0.001], ["Si", 0.832, 0.6675, 0.0002], ["Si", 0.8315, 0.1677, 0.0006], ["C", 0.1631, 0.6649, 0.0124], ["C", 0.331, 0.9994, 0.0144], ["C", 0.166, 0.1683, 0.0126], ["C", 0.3345, 0.501, 0.0121], ["C", 0.4968, 0.8341, 0.0143], ["C", 0.4973, 0.3337, 0.0132], ["C", 0.6657, 0.67, 0.0129], ["C", 0.8317, 0.0005, 0.0133], ["C", 0.6648, 0.167, 0.0143], ["C", 0.8306, 0.5008, 0.0143], ["C", 1.0, 0.8336, 0.0128], ["C", 0.9983, 0.334, 0.0139], ["Si", 0.166, 0.6663, 0.0542], ["Si", 0.3327, 0.9997, 0.0552], ["Si", 0.1666, 0.1673, 0.0542], ["Si", 0.3337, 0.5, 0.054], ["Si", 0.4993, 0.8331, 0.0551], ["Si", 0.4991, 0.3335, 0.0546], ["Si", 0.6662, 0.6673, 0.0545], ["Si", 0.8332, 0.0001, 0.0546], ["Si", 0.6665, 0.1667, 0.0552], ["Si", 0.8332, 0.5003, 0.0552], ["Si", 0.0002, 0.8335, 0.0545], ["Si", 0.0, 0.3335, 0.0548], ["C", 0.1667, 0.5, 0.0686], ["C", 0.3333, 0.8333, 0.0686], ["C", 0.1667, 1.0, 0.0686], ["C", 0.3333, 0.3333, 0.0686], ["C", 0.5, 0.6667, 0.0686], ["C", 0.5, 0.1667, 0.0686], ["C", 0.6667, 0.5, 0.0686], ["C", 0.8333, 0.8333, 0.0686], ["C", 0.6667, 1.0, 0.0686], ["C", 0.8333, 0.3333, 0.0686], ["C", 0.0, 0.6667, 0.0686], ["C", 0.0, 0.1667, 0.0686], ["Si", 0.1667, 0.5, 0.1099], ["Si", 0.3333, 0.8333, 0.1099], ["Si", 0.1667, 1.0, 0.1099], ["Si", 0.3333, 0.3333, 0.1099], ["Si", 0.5, 0.6667, 0.1099], ["Si", 0.5, 0.1667, 0.1099], ["Si", 0.6667, 0.5, 0.1099], ["Si", 0.8333, 0.8333, 0.1099], ["Si", 0.6667, 1.0, 0.1099], ["Si", 0.8333, 0.3333, 0.1099], ["Si", 0.0, 0.6667, 0.1099], ["Si", 0.0, 0.1667, 0.1099], ["C", 0.1667, 0.6667, 0.1237], ["C", 0.3333, 0.0, 0.1237], ["C", 0.1667, 0.1667, 0.1237], ["C", 0.3333, 0.5, 0.1237], ["C", 0.5, 0.8333, 0.1237], ["C", 0.5, 0.3333, 0.1237], ["C", 0.6667, 0.6667, 0.1237], ["C", 0.8333, 0.0, 0.1237], ["C", 0.6667, 0.1667, 0.1237], ["C", 0.8333, 0.5, 0.1237], ["C", 0.0, 0.8333, 0.1237], ["C", 0.0, 0.3333, 0.1237], ["Si", 0.1667, 0.6667, 0.1649], ["Si", 0.3333, 0.0, 0.1649], ["Si", 0.1667, 0.1667, 0.1649], ["Si", 0.3333, 0.5, 0.1649], ["Si", 0.5, 0.8333, 0.1649], ["Si", 0.5, 0.3333, 0.1649], ["Si", 0.6667, 0.6667, 0.1649], ["Si", 0.8333, 0.0, 0.1649], ["Si", 0.6667, 0.1667, 0.1649], ["Si", 0.8333, 0.5, 0.1649], ["Si", 0.0, 0.8333, 0.1649], ["Si", 0.0, 0.3333, 0.1649], ["C", 1.0, 0.5, 0.1785], ["C", 0.1667, 0.8333, 0.1785], ["C", 0.0, 0.0, 0.1785], ["C", 0.1667, 0.3333, 0.1785], ["C", 0.3333, 0.6667, 0.1785], ["C", 0.3333, 0.1667, 0.1785], ["C", 0.5, 0.5, 0.1785], ["C", 0.6667, 0.8333, 0.1785], ["C", 0.5, 1.0, 0.1785], ["C", 0.6667, 0.3333, 0.1785], ["C", 0.8333, 0.6667, 0.1785], ["C", 0.8333, 0.1667, 0.1785], ["Si", 1.0, 0.5, 0.2198], ["Si", 0.1667, 0.8333, 0.2198], ["Si", 0.0, 0.0, 0.2198], ["Si", 0.1667, 0.3333, 0.2198], ["Si", 0.3333, 0.6667, 0.2198], ["Si", 0.3333, 0.1667, 0.2198], ["Si", 0.5, 0.5, 0.2198], ["Si", 0.6667, 0.8333, 0.2198], ["Si", 0.5, 1.0, 0.2198], ["Si", 0.6667, 0.3333, 0.2198], ["Si", 0.8333, 0.6667, 0.2198], ["Si", 0.8333, 0.1667, 0.2198], ["C", 0.1667, 0.6667, 0.2336], ["C", 0.3333, 0.0, 0.2336], ["C", 0.1667, 0.1667, 0.2336], ["C", 0.3333, 0.5, 0.2336], ["C", 0.5, 0.8333, 0.2336], ["C", 0.5, 0.3333, 0.2336], ["C", 0.6667, 0.6667, 0.2336], ["C", 0.8333, 0.0, 0.2336], ["C", 0.6667, 0.1667, 0.2336], ["C", 0.8333, 0.5, 0.2336], ["C", 0.0, 0.8333, 0.2336], ["C", 0.0, 0.3333, 0.2336], ["H", 0.1667, 0.6667, 0.2569], ["H", 0.3333, 0.0, 0.2569], ["H", 0.1667, 0.1667, 0.2569], ["H", 0.3333, 0.5, 0.2569], ["H", 0.5, 0.8333, 0.2569], ["H", 0.5, 0.3333, 0.2569], ["H", 0.6667, 0.6667, 0.2569], ["H", 0.8333, 0.0, 0.2569], ["H", 0.6667, 0.1667, 0.2569], ["H", 0.8333, 0.5, 0.2569], ["H", 0.0, 0.8333, 0.2569], ["H", 0.0, 0.3333, 0.2569], ["O", 0.4447, 0.4642, 0.8497], ["Ta", 0.5225, 0.841, 0.7811], ["O", 0.6384, 0.3162, 0.6356], ["O", 0.1645, 0.8971, 0.8333], ["O", 0.6417, 0.8491, 0.9643], ["O", 0.6393, 0.7252, 0.8556], ["O", 0.9596, 0.3276, 0.9166], ["O", 0.352, 0.6754, 0.6337], ["O", 0.9966, 0.0003, 0.9638], ["O", 0.1969, 0.4688, 0.6867], ["O", 0.0866, 0.5995, 0.8937], ["Ta", 0.1237, 0.9741, 0.87], ["O", 0.5285, 0.4393, 0.7918], ["Tb", 0.1469, 0.1007, 0.7275], ["O", 0.6594, 0.1336, 0.9203], ["O", 0.7844, 0.2606, 0.8174], ["Ta", 0.3249, 0.9959, 0.9375], ["O", 0.5519, 0.7812, 0.9015], ["O", 0.5499, 0.9364, 0.7405], ["O", 0.4359, 0.0189, 0.6955], ["O", 0.336, 0.1428, 0.9642], ["O", 0.1818, 0.9334, 0.9044], ["Ta", 0.1276, 0.5253, 0.8626], ["O", 0.3971, 0.1124, 0.8006], ["O", 0.2253, 0.9043, 0.7411], ["O", 0.4373, 0.1781, 0.91], ["O", 0.946, 0.0922, 0.6943], ["Ta", 0.789, 0.3643, 0.7256], ["O", 0.6727, 0.3034, 0.6915], ["O", 0.0084, 0.773, 0.7893], ["Ta", 0.3671, 0.8591, 0.7202], ["O", 0.4915, 0.0007, 0.9651], ["O", 0.6387, 0.9848, 0.8044], ["O", 0.9221, 0.8026, 0.8584], ["O", 0.2716, 0.1602, 0.8594], ["O", 0.1712, 0.3303, 0.6332], ["O", 0.3875, 0.7707, 0.6839], ["O", 0.3484, 0.6668, 0.7417], ["O", 0.9724, 0.4808, 0.9636], ["O", 0.3518, 0.1844, 0.6354], ["Ta", 0.5023, 0.1796, 0.6661], ["O", 0.8371, 0.6708, 0.63], ["O", 0.7569, 0.017, 0.8602], ["O", 0.3414, 0.8407, 0.7859], ["O", 0.1429, 0.8212, 0.634], ["Ta", 0.86, 0.1541, 0.8319], ["O", 0.8186, 0.8175, 0.6737], ["O", 0.6703, 0.8475, 0.6323], ["O", 0.988, 0.0243, 0.885], ["O", 0.2215, 0.2397, 0.9132], ["Ta", 0.0252, 0.7512, 0.7198], ["Ta", 0.518, 0.7307, 0.6634], ["O", 0.7814, 0.7521, 0.8049], ["Tb", 0.3332, 0.3753, 0.6652], ["Ta", 0.4461, 0.6141, 0.8765], ["O", 0.3268, 0.6548, 0.8505], ["Ta", 0.1941, 0.4839, 0.7272], ["O", 0.9313, 0.0578, 0.8076], ["O", 0.4896, 0.6702, 0.7998], ["O", 0.7136, 0.863, 0.7601], ["O", 0.7434, 0.5202, 0.8281], ["Ta", 0.777, 0.8695, 0.8842], ["O", 0.7562, 0.4477, 0.9157], ["O", 0.9857, 0.9857, 0.6335], ["Ta", 0.6859, 0.5584, 0.9345], ["O", 0.9981, 0.4925, 0.6327], ["O", 0.9415, 0.8503, 0.7393], ["O", 0.8397, 0.1431, 0.6342], ["O", 0.9961, 0.4162, 0.7343], ["O", 0.4947, 0.0257, 0.6369], ["O", 0.382, 0.2275, 0.6885], ["O", 0.6677, 0.3061, 0.7562], ["O", 0.6675, 0.9239, 0.6858], ["O", 0.401, 0.89, 0.9177], ["Ta", 0.9282, 0.6882, 0.8267], ["O", 0.7739, 0.1714, 0.7242], ["O", 0.2294, 0.3336, 0.7333], ["O", 0.8223, 0.6556, 0.9643], ["O", 0.6719, 0.338, 0.9655], ["O", 0.1339, 0.036, 0.7757], ["Tb", 0.0043, 0.1498, 0.9328], ["O", 0.8253, 0.1723, 0.9647], ["Ta", 0.8425, 0.0049, 0.6604], ["Tb", 0.6144, 0.2948, 0.8009], ["O", 0.5117, 0.493, 0.9036], ["O", 0.7806, 0.984, 0.9168], ["O", 0.7703, 0.7233, 0.9103], ["O", 0.0946, 0.9179, 0.6916], ["O", 0.1522, 0.3424, 0.9629], ["Ta", 0.5893, 0.9363, 0.9333], ["O", 0.3342, 0.6731, 0.9635], ["O", 0.4991, 0.5906, 0.687], ["O", 0.8661, 0.5708, 0.731], ["O", 0.0328, 0.5928, 0.835], ["O", 0.9618, 0.6499, 0.6802], ["Ta", 0.3771, 0.291, 0.8922], ["O", 0.0208, 0.3205, 0.8505], ["O", 0.187, 0.8505, 0.963], ["O", 0.2574, 0.4898, 0.893], ["O", 0.4989, 0.5357, 0.6337], ["Ta", 0.2372, 0.942, 0.7927], ["Tb", 0.1636, 0.5296, 0.9352], ["Ta", 0.9113, 0.9132, 0.7787], ["O", 0.9439, 0.0792, 0.7496], ["Ta", 0.5848, 0.5818, 0.8182], ["O", 0.1644, 0.6863, 0.7121], ["Tb", 0.1553, 0.6248, 0.6629], ["Ta", 0.7716, 0.0044, 0.7265], ["O", 0.5289, 0.5076, 0.9624], ["Ta", 0.7987, 0.312, 0.9365], ["Ta", 0.9714, 0.8007, 0.6575]]}, "structure_after_r2scan": {"lattice_angstrom": [[9.228, 5.328, 0.0], [-9.228, 5.328, 0.0], [0.0, 0.0, 45.818]], "sites_fractional": [["Si", 0.997, 0.4947, 0.5981], ["Si", 0.166, 0.8317, 0.5978], ["Si", 0.0015, 0.9992, 0.5967], ["Si", 0.1672, 0.3325, 0.5986], ["Si", 0.3372, 0.6665, 0.5971], ["Si", 0.3367, 0.1695, 0.5997], ["Si", 0.5002, 0.5067, 0.5983], ["Si", 0.6693, 0.8357, 0.596], ["Si", 0.4997, 0.004, 0.6008], ["Si", 0.6633, 0.3321, 0.6004], ["Si", 0.8321, 0.6635, 0.5955], ["Si", 0.8353, 0.166, 0.5983], ["C", 0.1678, 0.6657, 0.585], ["C", 0.3335, 0.0007, 0.5856], ["C", 0.1685, 0.1655, 0.585], ["C", 0.3327, 0.4999, 0.5837], ["C", 0.5017, 0.8375, 0.5851], ["C", 0.5006, 0.3374, 0.5855], ["C", 0.6671, 0.6684, 0.5836], ["C", 0.8357, 0.0009, 0.5838], ["C", 0.6674, 0.1671, 0.5861], ["C", 0.8304, 0.4957, 0.5845], ["C", 0.0008, 0.8328, 0.5836], ["C", 0.9999, 0.3306, 0.5844], ["Si", 0.1669, 0.6663, 0.5434], ["Si", 0.3336, 0.0003, 0.5438], ["Si", 0.1674, 0.1664, 0.5435], ["Si", 0.3328, 0.4995, 0.543], ["Si", 0.5001, 0.8347, 0.5434], ["Si", 0.5001, 0.3343, 0.5439], ["Si", 0.6662, 0.6665, 0.5427], ["Si", 0.834, 0.0004, 0.5427], ["Si", 0.6668, 0.1669, 0.544], ["Si", 0.832, 0.498, 0.5433], ["Si", 0.0006, 0.8336, 0.5427], ["Si", 0.9998, 0.3325, 0.5434], ["C", 0.1667, 0.5, 0.5295], ["C", 0.3333, 0.8333, 0.5295], ["C", 0.1667, 1.0, 0.5295], ["C", 0.3333, 0.3333, 0.5295], ["C", 0.5, 0.6667, 0.5295], ["C", 0.5, 0.1667, 0.5295], ["C", 0.6667, 0.5, 0.5295], ["C", 0.8333, 0.8333, 0.5295], ["C", 0.6667, 1.0, 0.5295], ["C", 0.8333, 0.3333, 0.5295], ["C", 0.0, 0.6667, 0.5295], ["C", 0.0, 0.1667, 0.5295], ["Si", 0.1667, 0.5, 0.4882], ["Si", 0.3333, 0.8333, 0.4882], ["Si", 0.1667, 1.0, 0.4882], ["Si", 0.3333, 0.3333, 0.4882], ["Si", 0.5, 0.6667, 0.4882], ["Si", 0.5, 0.1667, 0.4882], ["Si", 0.6667, 0.5, 0.4882], ["Si", 0.8333, 0.8333, 0.4882], ["Si", 0.6667, 1.0, 0.4882], ["Si", 0.8333, 0.3333, 0.4882], ["Si", 0.0, 0.6667, 0.4882], ["Si", 0.0, 0.1667, 0.4882], ["C", 0.1667, 0.6667, 0.4744], ["C", 0.3333, 0.0, 0.4744], ["C", 0.1667, 0.1667, 0.4744], ["C", 0.3333, 0.5, 0.4744], ["C", 0.5, 0.8333, 0.4744], ["C", 0.5, 0.3333, 0.4744], ["C", 0.6667, 0.6667, 0.4744], ["C", 0.8333, 0.0, 0.4744], ["C", 0.6667, 0.1667, 0.4744], ["C", 0.8333, 0.5, 0.4744], ["C", 0.0, 0.8333, 0.4744], ["C", 0.0, 0.3333, 0.4744], ["Si", 0.1667, 0.6667, 0.4332], ["Si", 0.3333, 0.0, 0.4332], ["Si", 0.1667, 0.1667, 0.4332], ["Si", 0.3333, 0.5, 0.4332], ["Si", 0.5, 0.8333, 0.4332], ["Si", 0.5, 0.3333, 0.4332], ["Si", 0.6667, 0.6667, 0.4332], ["Si", 0.8333, 0.0, 0.4332], ["Si", 0.6667, 0.1667, 0.4332], ["Si", 0.8333, 0.5, 0.4332], ["Si", 0.0, 0.8333, 0.4332], ["Si", 0.0, 0.3333, 0.4332], ["C", 1.0, 0.5, 0.4196], ["C", 0.1667, 0.8333, 0.4196], ["C", 0.0, 0.0, 0.4196], ["C", 0.1667, 0.3333, 0.4196], ["C", 0.3333, 0.6667, 0.4196], ["C", 0.3333, 0.1667, 0.4196], ["C", 0.5, 0.5, 0.4196], ["C", 0.6667, 0.8333, 0.4196], ["C", 0.5, 1.0, 0.4196], ["C", 0.6667, 0.3333, 0.4196], ["C", 0.8333, 0.6667, 0.4196], ["C", 0.8333, 0.1667, 0.4196], ["Si", 1.0, 0.5, 0.3783], ["Si", 0.1667, 0.8333, 0.3783], ["Si", 0.0, 0.0, 0.3783], ["Si", 0.1667, 0.3333, 0.3783], ["Si", 0.3333, 0.6667, 0.3783], ["Si", 0.3333, 0.1667, 0.3783], ["Si", 0.5, 0.5, 0.3783], ["Si", 0.6667, 0.8333, 0.3783], ["Si", 0.5, 1.0, 0.3783], ["Si", 0.6667, 0.3333, 0.3783], ["Si", 0.8333, 0.6667, 0.3783], ["Si", 0.8333, 0.1667, 0.3783], ["C", 0.1667, 0.6667, 0.3645], ["C", 0.3333, 0.0, 0.3645], ["C", 0.1667, 0.1667, 0.3645], ["C", 0.3333, 0.5, 0.3645], ["C", 0.5, 0.8333, 0.3645], ["C", 0.5, 0.3333, 0.3645], ["C", 0.6667, 0.6667, 0.3645], ["C", 0.8333, 0.0, 0.3645], ["C", 0.6667, 0.1667, 0.3645], ["C", 0.8333, 0.5, 0.3645], ["C", 0.0, 0.8333, 0.3645], ["C", 0.0, 0.3333, 0.3645], ["H", 0.1667, 0.6667, 0.3412], ["H", 0.3333, 0.0, 0.3412], ["H", 0.1667, 0.1667, 0.3412], ["H", 0.3333, 0.5, 0.3412], ["H", 0.5, 0.8333, 0.3412], ["H", 0.5, 0.3333, 0.3412], ["H", 0.6667, 0.6667, 0.3412], ["H", 0.8333, 0.0, 0.3412], ["H", 0.6667, 0.1667, 0.3412], ["H", 0.8333, 0.5, 0.3412], ["H", 0.0, 0.8333, 0.3412], ["H", 0.0, 0.3333, 0.3412], ["Si", 0.9938, 0.4954, 0.9998], ["Si", 0.1677, 0.8332, 0.9997], ["Si", 0.9991, 0.9987, 0.9992], ["Si", 0.1654, 0.3342, 0.9985], ["Si", 0.3345, 0.6672, 0.9992], ["Si", 0.3327, 0.163, 0.9997], ["Si", 0.5027, 0.5003, 0.999], ["Si", 0.6633, 0.836, 0.0004], ["Si", 0.4987, 0.9996, 0.0017], ["Si", 0.6655, 0.3341, 0.0009], ["Si", 0.8331, 0.6665, 0.0006], ["Si", 0.8331, 0.1668, 0.001], ["C", 0.164, 0.664, 0.0124], ["C", 0.3322, 0.9983, 0.0145], ["C", 0.1672, 0.1673, 0.0126], ["C", 0.3348, 0.4996, 0.0124], ["C", 0.4978, 0.8333, 0.0145], ["C", 0.4981, 0.3322, 0.0132], ["C", 0.6666, 0.6691, 0.0131], ["C", 0.8326, 0.9997, 0.0136], ["C", 0.6659, 0.1671, 0.014], ["C", 0.8318, 0.5, 0.0143], ["C", 0.0007, 0.8326, 0.013], ["C", 0.9997, 0.3332, 0.014], ["Si", 0.1659, 0.666, 0.0543], ["Si", 0.3328, 0.9994, 0.0552], ["Si", 0.167, 0.1672, 0.0542], ["Si", 0.3336, 0.4996, 0.0542], ["Si", 0.4993, 0.8331, 0.0552], ["Si", 0.4992, 0.333, 0.0547], ["Si", 0.6664, 0.6672, 0.0547], ["Si", 0.8333, 0.9999, 0.0548], ["Si", 0.6665, 0.1667, 0.0552], ["Si", 0.8333, 0.5, 0.0552], ["Si", 0.0003, 0.8331, 0.0546], ["Si", 0.0002, 0.3333, 0.0549], ["C", 0.1667, 0.5, 0.0686], ["C", 0.3333, 0.8333, 0.0686], ["C", 0.1667, 1.0, 0.0686], ["C", 0.3333, 0.3333, 0.0686], ["C", 0.5, 0.6667, 0.0686], ["C", 0.5, 0.1667, 0.0686], ["C", 0.6667, 0.5, 0.0686], ["C", 0.8333, 0.8333, 0.0686], ["C", 0.6667, 1.0, 0.0686], ["C", 0.8333, 0.3333, 0.0686], ["C", 0.0, 0.6667, 0.0686], ["C", 0.0, 0.1667, 0.0686], ["Si", 0.1667, 0.5, 0.1099], ["Si", 0.3333, 0.8333, 0.1099], ["Si", 0.1667, 1.0, 0.1099], ["Si", 0.3333, 0.3333, 0.1099], ["Si", 0.5, 0.6667, 0.1099], ["Si", 0.5, 0.1667, 0.1099], ["Si", 0.6667, 0.5, 0.1099], ["Si", 0.8333, 0.8333, 0.1099], ["Si", 0.6667, 1.0, 0.1099], ["Si", 0.8333, 0.3333, 0.1099], ["Si", 0.0, 0.6667, 0.1099], ["Si", 0.0, 0.1667, 0.1099], ["C", 0.1667, 0.6667, 0.1237], ["C", 0.3333, 0.0, 0.1237], ["C", 0.1667, 0.1667, 0.1237], ["C", 0.3333, 0.5, 0.1237], ["C", 0.5, 0.8333, 0.1237], ["C", 0.5, 0.3333, 0.1237], ["C", 0.6667, 0.6667, 0.1237], ["C", 0.8333, 0.0, 0.1237], ["C", 0.6667, 0.1667, 0.1237], ["C", 0.8333, 0.5, 0.1237], ["C", 0.0, 0.8333, 0.1237], ["C", 0.0, 0.3333, 0.1237], ["Si", 0.1667, 0.6667, 0.1649], ["Si", 0.3333, 0.0, 0.1649], ["Si", 0.1667, 0.1667, 0.1649], ["Si", 0.3333, 0.5, 0.1649], ["Si", 0.5, 0.8333, 0.1649], ["Si", 0.5, 0.3333, 0.1649], ["Si", 0.6667, 0.6667, 0.1649], ["Si", 0.8333, 0.0, 0.1649], ["Si", 0.6667, 0.1667, 0.1649], ["Si", 0.8333, 0.5, 0.1649], ["Si", 0.0, 0.8333, 0.1649], ["Si", 0.0, 0.3333, 0.1649], ["C", 1.0, 0.5, 0.1785], ["C", 0.1667, 0.8333, 0.1785], ["C", 0.0, 0.0, 0.1785], ["C", 0.1667, 0.3333, 0.1785], ["C", 0.3333, 0.6667, 0.1785], ["C", 0.3333, 0.1667, 0.1785], ["C", 0.5, 0.5, 0.1785], ["C", 0.6667, 0.8333, 0.1785], ["C", 0.5, 1.0, 0.1785], ["C", 0.6667, 0.3333, 0.1785], ["C", 0.8333, 0.6667, 0.1785], ["C", 0.8333, 0.1667, 0.1785], ["Si", 1.0, 0.5, 0.2198], ["Si", 0.1667, 0.8333, 0.2198], ["Si", 0.0, 0.0, 0.2198], ["Si", 0.1667, 0.3333, 0.2198], ["Si", 0.3333, 0.6667, 0.2198], ["Si", 0.3333, 0.1667, 0.2198], ["Si", 0.5, 0.5, 0.2198], ["Si", 0.6667, 0.8333, 0.2198], ["Si", 0.5, 1.0, 0.2198], ["Si", 0.6667, 0.3333, 0.2198], ["Si", 0.8333, 0.6667, 0.2198], ["Si", 0.8333, 0.1667, 0.2198], ["C", 0.1667, 0.6667, 0.2336], ["C", 0.3333, 0.0, 0.2336], ["C", 0.1667, 0.1667, 0.2336], ["C", 0.3333, 0.5, 0.2336], ["C", 0.5, 0.8333, 0.2336], ["C", 0.5, 0.3333, 0.2336], ["C", 0.6667, 0.6667, 0.2336], ["C", 0.8333, 0.0, 0.2336], ["C", 0.6667, 0.1667, 0.2336], ["C", 0.8333, 0.5, 0.2336], ["C", 0.0, 0.8333, 0.2336], ["C", 0.0, 0.3333, 0.2336], ["H", 0.1667, 0.6667, 0.2569], ["H", 0.3333, 0.0, 0.2569], ["H", 0.1667, 0.1667, 0.2569], ["H", 0.3333, 0.5, 0.2569], ["H", 0.5, 0.8333, 0.2569], ["H", 0.5, 0.3333, 0.2569], ["H", 0.6667, 0.6667, 0.2569], ["H", 0.8333, 0.0, 0.2569], ["H", 0.6667, 0.1667, 0.2569], ["H", 0.8333, 0.5, 0.2569], ["H", 0.0, 0.8333, 0.2569], ["H", 0.0, 0.3333, 0.2569], ["O", 0.4512, 0.4472, 0.8514], ["Ta", 0.5275, 0.8237, 0.781], ["O", 0.6389, 0.3135, 0.636], ["O", 0.1641, 0.8749, 0.8329], ["O", 0.6444, 0.8472, 0.9648], ["O", 0.6433, 0.7076, 0.8568], ["O", 0.9623, 0.3235, 0.9163], ["O", 0.3546, 0.6731, 0.6334], ["O", 0.9971, 0.9972, 0.9644], ["O", 0.205, 0.4636, 0.6858], ["O", 0.0947, 0.589, 0.8923], ["Ta", 0.1266, 0.9538, 0.8698], ["O", 0.5214, 0.4155, 0.7938], ["Tb", 0.1579, 0.0882, 0.728], ["O", 0.6642, 0.1275, 0.9209], ["O", 0.7853, 0.2455, 0.8196], ["Ta", 0.3289, 0.9914, 0.9379], ["O", 0.5521, 0.7689, 0.9021], ["O", 0.5506, 0.9165, 0.7406], ["O", 0.4372, 0.0081, 0.696], ["O", 0.3383, 0.1396, 0.9641], ["O", 0.1869, 0.9193, 0.9046], ["Ta", 0.1311, 0.5062, 0.8621], ["O", 0.398, 0.09, 0.8007], ["O", 0.2296, 0.8865, 0.7426], ["O", 0.442, 0.1709, 0.91], ["O", 0.9453, 0.0905, 0.6946], ["Ta", 0.793, 0.3498, 0.7257], ["O", 0.6801, 0.2833, 0.6915], ["O", 0.0125, 0.756, 0.7889], ["Ta", 0.3727, 0.8463, 0.7194], ["O", 0.494, 0.9989, 0.9651], ["O", 0.645, 0.9711, 0.8038], ["O", 0.9254, 0.7793, 0.8591], ["O", 0.272, 0.1407, 0.8597], ["O", 0.1744, 0.3287, 0.6334], ["O", 0.3941, 0.7583, 0.684], ["O", 0.3497, 0.6498, 0.7425], ["O", 0.975, 0.4767, 0.9636], ["O", 0.3518, 0.179, 0.6356], ["Ta", 0.5055, 0.1709, 0.6651], ["O", 0.8361, 0.6667, 0.6308], ["O", 0.7599, 0.0008, 0.8604], ["O", 0.3464, 0.8201, 0.7875], ["O", 0.1471, 0.8198, 0.634], ["Ta", 0.8602, 0.1348, 0.8318], ["O", 0.8299, 0.8208, 0.6747], ["O", 0.6755, 0.8444, 0.6326], ["O", 0.9909, 0.0038, 0.8853], ["O", 0.2235, 0.2245, 0.9133], ["Ta", 0.0293, 0.7372, 0.7195], ["Ta", 0.5223, 0.7182, 0.6623], ["O", 0.7866, 0.7334, 0.805], ["Tb", 0.3375, 0.3669, 0.6653], ["Ta", 0.4506, 0.6006, 0.8777], ["O", 0.3302, 0.6345, 0.8507], ["Ta", 0.1989, 0.4723, 0.7262], ["O", 0.933, 0.0383, 0.8075], ["O", 0.5003, 0.6572, 0.8006], ["O", 0.7196, 0.8485, 0.76], ["O", 0.7451, 0.5031, 0.8287], ["Ta", 0.7813, 0.8541, 0.8851], ["O", 0.7616, 0.4406, 0.9152], ["O", 0.9889, 0.9837, 0.6339], ["Ta", 0.6848, 0.5425, 0.9362], ["O", 0.9941, 0.486, 0.6328], ["O", 0.9461, 0.8342, 0.7394], ["O", 0.8394, 0.142, 0.6344], ["O", 0.0008, 0.4024, 0.7338], ["O", 0.4949, 0.019, 0.6368], ["O", 0.3883, 0.2176, 0.6889], ["O", 0.6713, 0.3037, 0.7561], ["O", 0.6719, 0.9177, 0.6861], ["O", 0.4041, 0.8819, 0.9183], ["Ta", 0.933, 0.6706, 0.8265], ["O", 0.7752, 0.156, 0.7302], ["O", 0.235, 0.3221, 0.7318], ["O", 0.8243, 0.6513, 0.9647], ["O", 0.6741, 0.3437, 0.965], ["O", 0.1384, 0.0204, 0.7764], ["Tb", 0.0075, 0.1447, 0.9327], ["O", 0.8289, 0.1713, 0.9651], ["Ta", 0.845, 0.0045, 0.6602], ["Tb", 0.6148, 0.2751, 0.801], ["O", 0.5123, 0.4805, 0.9052], ["O", 0.7828, 0.9735, 0.9167], ["O", 0.7685, 0.7109, 0.9119], ["O", 0.1025, 0.9081, 0.6921], ["O", 0.154, 0.3397, 0.9629], ["Ta", 0.5922, 0.9292, 0.9333], ["O", 0.3373, 0.6713, 0.964], ["O", 0.509, 0.5847, 0.6873], ["O", 0.8721, 0.5563, 0.7307], ["O", 0.034, 0.5709, 0.8342], ["O", 0.9643, 0.6444, 0.6799], ["Ta", 0.378, 0.2797, 0.8915], ["O", 0.0235, 0.2988, 0.8506], ["O", 0.1884, 0.8474, 0.9633], ["O", 0.2598, 0.4724, 0.8934], ["O", 0.5003, 0.5353, 0.6338], ["Ta", 0.239, 0.9202, 0.7921], ["Tb", 0.1691, 0.5284, 0.9351], ["Ta", 0.9167, 0.8972, 0.7786], ["O", 0.952, 0.062, 0.7493], ["Ta", 0.5896, 0.5627, 0.8192], ["O", 0.1694, 0.6734, 0.7118], ["Tb", 0.1583, 0.6178, 0.6618], ["Ta", 0.7768, 0.9919, 0.7266], ["O", 0.5288, 0.5045, 0.9632], ["Ta", 0.804, 0.3083, 0.9366], ["Ta", 0.9758, 0.7974, 0.6573]]}, "definitions": "The barrier for holes is the channel's valence edge less the insulator's, and that for electrons is the insulator's conduction edge less the channel's. By our own rule, the glass's valence edge passes over one filled level for every 20 anions, which in oxides usually puts it 0.2 to 0.7 eV under the highest, and with nitrogen can put it further. Its conduction edge passes over up to as many empty levels that are spread over fewer than ten atoms.", "run_times": ["r²SCAN and HSE06 on the channel's crystal in our DFT code (8 atoms): 8 s on 16 vCPUs (Intel Xeon).", "melt, quench and vibrations of the glass with PET-MAD, 6 runs (99 atoms): 1,181 to 1,871 s each on 4 vCPUs (AMD EPYC, Intel Xeon).", "r²SCAN relaxation of the glass in our DFT code, 6 runs (99 atoms): 230 to 489 s each on 16 vCPUs (AMD EPYC, Intel Xeon).", "levels of the glass in our DFT code, once with HSE06 and twice with dielectric-dependent PBE0, 6 runs (99 atoms): 215 to 563 s each on 16 vCPUs (AMD EPYC, Intel Xeon).", "melt and quench of the insulator on the channel with PET-MAD, 10 runs (279 atoms): 994 to 2,806 s each on 16 vCPUs (AMD EPYC).", "r²SCAN relaxation of the stack in our DFT code, 10 runs (375 atoms): 221 to 491 s each on 16 vCPUs (AMD EPYC, Intel Xeon)."]}